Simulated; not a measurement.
{"formula": "Y4C7", "space_group": "P2_1/c", "property": "point defect", "of": {"defect": "P on C's site", "site": ["C", "4e", 0.2084, 0.1169, 0.95]}, "method": {"name": "r²SCAN supercell at one k-point, searched from several starting structures in PBEsol, corrected for its size, and set against HSE06's band edges", "program": "VASP 6.6.1, with our DFT code for the band edges and the permittivity, and pydefect 0.10.1 for the correction"}, "notes": ["Only the nearest neighbours are listed, so longer bonds may be left out.", "The remaining notes are on the crystal's structure and ground state.", "In an intermetallic compound, boride, carbide or silicide of a transition metal, the gap in r²SCAN can be too wide as well as too narrow."], "caution": "Some of these results are doubtful; see the notes after them.", "values": {"host_band_gap_eV": 1.18, "stable_charges": [1, 0], "transition_levels": [{"charges": "+1/0", "above_valence_band_eV": 1.17, "below_conduction_band_eV": 0.01, "kind": "shallow donor"}], "formation_energy_with_fermi_level_at_valence_band_top_eV": {"+1": -0.58, "0": 0.59}, "formation_energy_with_fermi_level_in_mid_gap_eV": 0.01, "growth_for_these_energies": {"favours_the_defect": "most", "chemical_potentials_from_elements_at_0_K_eV": {"P": -2.5, "C": 0.0}, "in_equilibrium_with": ["elemental C", "solid YP from the Materials Project"]}}, "structure": {"cell": {"a": 3.708, "b": 12.607, "c": 13.778, "beta": 98.74}, "sites": [["Y", "4e", 0.1247, 0.0392, 0.3817], ["Y", "4e", 0.1326, 0.1959, 0.7896], ["Y", "4e", 0.2642, 0.7373, 0.4924], ["Y", "4e", 0.3008, 0.015, 0.1077], ["C", "4e", 0.1674, 0.6405, 0.3243], ["C", "4e", 0.2084, 0.1169, 0.95], ["C", "4e", 0.2456, 0.1101, 0.5484], ["C", "4e", 0.3033, 0.6515, 0.243], ["C", "4e", 0.3749, 0.671, 0.1521], ["C", "4e", 0.4099, 0.5837, 0.7714], ["C", "4e", 0.4147, 0.1043, 0.6396]], "relaxed_in": "r²SCAN", "starting_structure": "a calculated one from the Materials Project"}, "ground_state": {"method": "r²SCAN", "program": "our DFT code", "energy_above_hull_meV_per_atom": 0, "magnetic_order": "none"}, "notes_on_the_results": {"notes": ["Charges from +1 to −1 were calculated, in a supercell of 132 atoms whose images lie 11.1 Å apart. There, at one mean-value k-point, away from Γ, VASP relaxed twelve defect structures with PBEsol, and then, with r²SCAN, the best at each charge that the defect held. A relaxation stops, often at its first step in the second functional, once it is predicted to gain under 4 meV more in the first or 8 meV in the second, and that gain is counted. One that runs out of steps may have up to 50 meV left. The size correction (after Kumagai and Oba) uses a static permittivity of 27 to 36 by axis. Of three sites it is on the one that is lowest at a charge of +1, by 2.92 and 3.90 eV in PBEsol. Its other charges were started only there, and on another site its levels may differ. Of the seven sites that C has, only three were calculated.", "Aligned by the mean electrostatic potential, HSE06's valence-band top lies 0.28 eV below r²SCAN's, and its conduction-band bottom 0.06 eV above r²SCAN's, whose gap is 0.85 eV with the supercell's settings. Unless it is said below, a deep level stays put while those edges move, so its depth changes by that edge's shift.", "The level (+1/0) is shallow: no deeper state of its electron was found by a search that began in PBEsol, and a hydrogen-like model with a calculated band mass of 0.8 free-electron masses binds it by roughly 0.01 eV.", "At a charge of +1, it has 6 Y at 2.66 to 2.79 Å, where C had 6 Y at 2.40 to 2.67 Å.", "At a charge of −1 the extra electrons spread widely from each of the search's usual starting structures that settled in PBEsol, whose conduction band lies too low. So four distorted starting structures were relaxed again at a k-point where that band lies 0.16 eV higher. None gave a settled structure with those electrons localised in the gap. A DX centre isn't ruled out.", "With the Fermi level less than 0.58 eV above the valence-band top its energy is below zero, so it would form until it had pushed the Fermi level back."], "on_the_method": {"known_error": "Twenty donors' levels were 0.15 eV from measured ones on average, but the seven deeper than 0.1 eV were 0.4 off and the worst 1.4; formation energies were 0.5 eV off for Schottky and Frenkel pairs, nearly all in halides, and a like calculation of neutral oxygen vacancies was 0.8 eV off."}}, "run_times": {"this_property": ["Our DFT code, r²SCAN single point (44 atoms, 16 k-points): 45 s on 4 vCPUs (Intel Xeon Platinum 8259CL).", "Our DFT code, HSE06 single point with band energies (44 atoms, 28 k-points, bands at 6 k-points): 8.2 min on 32 vCPUs (AMD EPYC).", "Our DFT code, r²SCAN single point with band energies (44 atoms, 32 k-points, bands at 4 k-points): 17 s on 16 vCPUs (AMD EPYC).", "Our DFT code, r²SCAN DFPT Γ-point phonons, permittivity and Born charges with their ground state (44 atoms, 40 k-points, further k-points of its own for the field's response): 7.5 min on 16 vCPUs (AMD EPYC).", "pydefect, finite-size charge corrections, 12 runs: 2 to 4 s each on 4 vCPUs (AMD EPYC), summing to 38 s.", "Its runs, timed or not, include those on the perfect crystal, and any on an element, but not those behind its hull of competing phases."]}}